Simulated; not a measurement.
{"title": "Al dissolved in Mo₂C", "series": ["Al in conducting carbides, between the sites", "Al in conducting carbides, on a metal's site", "Al in conducting carbides, on a non-metal's site", "Guests in Mo₂C, between the sites", "Guests in Mo₂C, on the C site", "Guests in Mo₂C, on the Mo site"], "method": "Plane-wave PAW DFT in our DFT code, in a neutral periodic cell of the ideal crystal, of fixed size, at 0 K, with no zero-point energy or spin–orbit coupling. The learned potential PET-OMat-S 1.0 proposed starting structures, and gives none of the values. r²SCAN relaxed them with quicker settings: a 2×2×2 k-mesh, a smearing of 0.2 eV, coarser grids, larger cores for a host's late metals, and plane waves that fade out around 390 eV. r²SCAN's energies are single points at those structures, on a 6×6×5 mesh (interpolated from a coarser one) with that cutoff at 450 eV and a search for lower electronic and magnetic states, and are extrapolated from a smearing of 0.1 eV to none. PBEsol, RPBE and optB86b-vdW gave single points on the coarse mesh, with spin only where r²SCAN has moments and with those structures stretched to each one's own lattice, and take r²SCAN's correction for the mesh.", "definitions": "A solution energy is that of putting one guest atom in the crystal, and is positive where that costs energy. The guest comes from face-centred cubic Al. A removed host atom goes to a reservoir at either of two limits. Each is where the host meets that pure element (body-centred cubic Mo; diamond) or, if that comes first, where the other element's vacancies cost nothing. Each method has its own limits, which are named as in r²SCAN. These are outer bounds, which ignore antisites, the host's other compounds and any that the guest would form. A relaxation volume is by how much the defect would swell the crystal at a fixed shape (which the bulk modulus also assumes), from the cell's pressure. The strain energy is roughly what that swelling would take off the solution energy, and hasn't been taken off. A route's highest saddle includes the making of any vacancy, and so is its activation energy in equilibrium, along its easiest direction. Routes and sites that aren't listed aren't compared, and may be lower.", "known_errors": "These solution energies haven't been checked against measurements. Interstitials' barriers in compounds haven't been checked against measurements. In compounds, activation energies were on average 51% off the measured ones, and 9 of 10 were too high. That misses our mark for the values. In tests, a final mesh 1.6 times as dense moved 9 solution energies by 0.03 eV on average (0.9% of their size, and 0.06 eV at most). Cells of twice the size moved 15 solution energies by 0.05 eV on average (1.4% of their size, and 0.19 eV at most). VASP in our DFT code's place moved 9 solution energies by 0.01 eV on average (0.3% of their size, and 0.03 eV at most).", "host": {"name": "Mo₂C", "structure": "anti-α-PbO₂ type", "space_group": "Pbcn (60)", "r²SCAN lattice constants, Å": [4.725, 6.052, 5.209], "r²SCAN bulk modulus, GPa": 308, "supercell": "144 sites, at least 12.05 Å from their images", "formation energy, eV per atom": {"r²SCAN": -0.17, "PBEsol": -0.2, "RPBE": -0.18, "optB86b-vdW": -0.19}, "r²SCAN mean Bader charges, e": {"Mo": 0.8, "C": -1.61}, "r²SCAN chemical potentials, in eV from the pure elements'": {"Mo-rich": {"Mo": 0.0, "C": -0.51}, "C-rich": {"Mo": -0.25, "C": 0.0}}}, "sites": {"on the Mo site": {"solution energy, eV": {"against pure Mo": {"r²SCAN": 0.36, "PBEsol": 0.51, "RPBE": 0.47, "optB86b-vdW": 0.47}, "Mo-rich": {"r²SCAN": 0.36, "PBEsol": 0.51, "RPBE": 0.47, "optB86b-vdW": 0.47}, "C-rich": {"r²SCAN": 0.11, "PBEsol": 0.21, "RPBE": 0.19, "optB86b-vdW": 0.19}}, "agreement": "r²SCAN, PBEsol, RPBE and optB86b-vdW put its value against pure Mo from 0.36 to 0.51 eV, a spread of 42% of r²SCAN's value.", "in r²SCAN": {"guest's nearest atoms' distances, Å": {"C": [2.1, 2.11, 2.12]}, "guest's Bader charge, e": 2.05, "guest's Bader volume, Å³": 5.7, "guest's moment, μB": 0.0, "relaxation volume, Å³": -1.4, "those distances in the perfect crystal, Å": {"C": [2.1, 2.1, 2.13]}, "guest's distance from the site, Å": 0.1, "largest move of a host atom, Å": 0.04, "strain energy of the fixed cell, eV": 0.0, "atoms around the guest (x y z from it, Å)": "C -1.25 -0.08 1.68; C -1.27 1.41 -0.91; C 1.05 -1.60 -0.91; Mo 2.26 1.44 0.82; Mo 2.21 -0.06 -1.79; Mo 2.27 -1.61 0.78; Mo -0.08 1.39 2.57; Mo -0.13 2.96 -0.02; Mo -2.47 1.42 0.82; Mo -0.10 1.43 -2.63; Mo -2.43 -1.59 0.82; Mo -2.50 -0.02 -1.79; Mo -0.14 -1.63 2.62; Mo -0.12 -3.09 -0.03; Mo -0.11 -1.63 -2.63"}}, "on the C site": {"solution energy, eV": {"against pure C": {"r²SCAN": 4.83, "PBEsol": 5.15, "RPBE": 4.8, "optB86b-vdW": 4.89}, "Mo-rich": {"r²SCAN": 4.32, "PBEsol": 4.54, "RPBE": 4.26, "optB86b-vdW": 4.33}, "C-rich": {"r²SCAN": 4.83, "PBEsol": 5.15, "RPBE": 4.8, "optB86b-vdW": 4.89}}, "agreement": "r²SCAN, PBEsol, RPBE and optB86b-vdW put its value against pure C from 4.80 to 5.15 eV, a spread of 7% of r²SCAN's value.", "in r²SCAN": {"guest's nearest atoms' distances, Å": {"Mo": [2.3, 2.31, 2.34, 2.45, 2.54, 2.55]}, "guest's Bader charge, e": 1.27, "guest's Bader volume, Å³": 7.5, "guest's moment, μB": 0.0, "relaxation volume, Å³": 13.5, "those distances in the perfect crystal, Å": {"Mo": [2.1, 2.1, 2.1, 2.1, 2.13, 2.13]}, "guest's distance from the site, Å": 0.57, "largest move of a host atom, Å": 0.58, "strain energy of the fixed cell, eV": 0.1, "atoms around the guest (x y z from it, Å)": "Mo 0.51 -1.82 -1.33; Mo 0.89 0.40 2.09; Mo 0.77 1.84 -1.23; Mo -1.79 -1.47 0.81; Mo -1.75 0.15 -1.84; Mo -1.78 1.63 0.82; C -0.63 1.71 2.56; C -0.58 1.64 -2.76; Mo 0.59 -2.80 1.58; C 1.83 -2.88 -0.13; Mo 3.02 -1.41 0.77; C 1.85 -1.42 2.52; Mo 2.96 0.19 -1.86"}}, "added, as an interstitial": {"solution energy, eV": {"r²SCAN": 4.48, "PBEsol": 4.54, "RPBE": 4.45, "optB86b-vdW": 4.35}, "agreement": "r²SCAN, PBEsol, RPBE and optB86b-vdW put it from 4.35 to 4.54 eV, a spread of 4% of r²SCAN's value.", "in r²SCAN": {"form": "The guest lies off the sites, 2.07 Å from the nearest.", "guest's nearest atoms' distances, Å": {"C": [2.26, 2.27], "Mo": [2.37, 2.37, 2.37, 2.37, 2.41, 2.41]}, "guest's Bader charge, e": 1.63, "guest's Bader volume, Å³": 5.9, "guest's moment, μB": 0.0, "relaxation volume, Å³": 14.3, "atoms around the guest (x y z from it, Å)": "C -2.26 -0.01 0.00; C 2.27 -0.01 -0.01; Mo -1.33 1.75 0.89; Mo 1.33 -0.13 1.96; Mo -1.32 -0.13 -1.97; Mo 1.33 1.74 -0.90; Mo -1.33 -1.76 0.99; Mo 1.33 -1.75 -1.00; C 0.00 -3.07 -0.01; C -0.03 -1.58 2.64; C 0.04 -1.58 -2.65; C 0.00 3.13 -0.01", "strain energy of the fixed cell, eV": 0.11}}}, "compared": {"Mo-rich": {"lowest of these sites": {"r²SCAN": "Mo site", "PBEsol": "Mo site", "RPBE": "Mo site", "optB86b-vdW": "Mo site"}, "each route's highest saddle over the guest on its lowest site, eV": {"as an interstitial": {"r²SCAN": 5.14, "PBEsol": 5.05, "RPBE": 4.97, "optB86b-vdW": 4.88}, "by Mo vacancies": {"r²SCAN": 5.05, "PBEsol": 5.57, "RPBE": 4.94, "optB86b-vdW": 5.27}}, "lowest of these routes": {"r²SCAN": "by Mo vacancies", "PBEsol": "as an interstitial", "RPBE": "by Mo vacancies", "optB86b-vdW": "as an interstitial"}}, "C-rich": {"lowest of these sites": {"r²SCAN": "Mo site", "PBEsol": "Mo site", "RPBE": "Mo site", "optB86b-vdW": "Mo site"}, "each route's highest saddle over the guest on its lowest site, eV": {"as an interstitial": {"r²SCAN": 5.39, "PBEsol": 5.35, "RPBE": 5.25, "optB86b-vdW": 5.16}, "by Mo vacancies": {"r²SCAN": 4.79, "PBEsol": 5.27, "RPBE": 4.67, "optB86b-vdW": 4.99}}, "lowest of these routes": {"r²SCAN": "by Mo vacancies", "PBEsol": "by Mo vacancies", "RPBE": "by Mo vacancies", "optB86b-vdW": "by Mo vacancies"}}}, "run_times": ["r²SCAN relaxation of the perfect supercell, in our DFT code (144 atoms): 133 s on 16 vCPUs (AMD EPYC).", "r²SCAN single points at the full cutoff, on the fine mesh with a search for lower electronic states, and on the coarse mesh, in our DFT code, 8 runs (144 to 145 atoms): 635 to 3,248 s each on 32 vCPUs (AMD EPYC, Intel Xeon).", "single points in PBEsol, RPBE, optB86b-vdW, in our DFT code, 4 runs (144 to 145 atoms): 252 to 1,977 s each on 8 vCPUs (AMD EPYC).", "relaxations of a reference crystal or molecule in each functional, in our DFT code, 8 runs (1 to 12 atoms): 5 to 66 s each on 8 vCPUs (AMD EPYC, Intel Xeon).", "a search for single sites' forms with the learned potential PET-OMat-S 1.0, which only proposes structures, 2 runs (144 atoms): 70 to 118 s each on 4 vCPUs (AMD EPYC).", "r²SCAN relaxations of one site, in our DFT code, 2 runs (144 atoms): 112 to 361 s each on 8 vCPUs (AMD EPYC).", "a search for forms and paths with the learned potential PET-OMat-S 1.0, which only proposes structures (145 atoms): 799 s on 8 vCPUs (Intel Xeon).", "a stretch of the search for the lowest path, which is many r²SCAN relaxations and elastic bands, in our DFT code, 4 runs (145 atoms): 920 to 4,242 s each on 16 vCPUs (AMD EPYC, Intel Xeon).", "single points in HSE06, in our DFT code (145 atoms): 68 s on one H200."]}